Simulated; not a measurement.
{"formula": "LaCu2Zn3", "space_group": "P6/mmm", "property": "plasma frequency and Fermi velocity", "method": {"name": "r²SCAN", "program": "The DFT code and BoltzTraP2 26.3.1", "known_error": "In our tests on 28 metals, its plasma frequencies missed the measured ones by 13% in the median and were mostly too high, most of all in the magnets Fe and FeSn, at 1.7 and 2.6 times the measured."}, "notes": ["BoltzTraP2 interpolated the bands from 189 irreducible k-points. The sums over the Fermi surface are at 300 K, without spin–orbit coupling. The plasma frequency is Drude's, unscreened. All electrons are taken to have one mean free path λ, which isn't calculated. Correlations that make electrons heavier are left out."], "structure": {"cell": {"a": 5.257, "c": 4.216}, "sites": [["La", "1a", 0, 0, 0], ["Cu", "2c", "1/3", "2/3", 0], ["Zn", "3g", 0.5, 0, 0.5]], "relaxed_in": "r²SCAN", "starting_structure": "a calculated one from the Open Quantum Materials Database"}, "values": {"plasma_frequency_eV": 5.09, "rms_fermi_velocity_1e5_m_per_s": 6.03, "resistivity_times_mean_free_path_1e-16_ohm_m2": 12.1, "lowest_plasma_frequency_eV": 4.89, "highest_plasma_frequency_eV": 5.46, "resistivity_times_mean_free_path_along_best_axis_1e-16_ohm_m2": 11.3, "resistivity_times_mean_free_path_along_worst_axis_1e-16_ohm_m2": 12.5}, "ground_state": {"method": "r²SCAN", "program": "dft", "energy_above_hull_meV_per_atom": 0, "magnetic_order": "none"}, "notes_on_the_results": {"notes": ["The plasma frequency is 4.89 eV in the ab plane and 5.46 along c, with a root mean square of 5.09. On their own k-mesh, these sums have 0.46 states per eV and atom at the Fermi level.", "The resistivity times λ is 12.5 × 10⁻¹⁶ Ω m² in the ab plane and 11.3 along c, with a harmonic mean of 12.1."]}, "run_times": {"this_property": ["r²SCAN single point with band energies, 3 runs (6 atoms, 640 k-points): from 9 s (bands at 72 k-points) to 25 s (bands at 320 k-points) on 4 vCPUs (AMD EPYC), summing to 45 s.", "BoltzTraP2, band interpolation and Boltzmann transport, 2 runs (6 atoms, 5 bands): 10 s (72 irreducible k-points) and 11 s (189 irreducible k-points) on 4 vCPUs (AMD EPYC).", "Together these used 4.4 vCPU-minutes."]}}